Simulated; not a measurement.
{"formula": "NaPr(SeO4)2", "space_group": "P-1", "property": "phonon spectrum", "method": {"name": "harmonic phonons by finite displacements in r²SCAN", "program": "Our DFT code for the forces and phonopy 4.13 for the interpolation, with our own scripts for the force constants and sums", "known_error": "In our tests of r²SCAN on insulators without moments, the highest optical frequency at Γ, without any longitudinal shift, was typically 1.3% from the measured one (91 crystals) and the entropy at 298 K 1.2% (62), with nine in ten within about 6 and 4%, but one soft polar mode was 30% too low."}, "notes": ["The force constants are from frozen waves at 8 distinct wavevectors, on a superlattice that is at least 13 Å across.", "The LO–TO splitting is from Born charges and ε∞ found by perturbation theory in our DFT code with r²SCAN.", "The optical frequencies at Γ are without the shift of the longitudinal modes.", "The sums over the modes are given whether or not the crystal survives to each temperature, and leave out anharmonicity and thermal expansion.", "The sums also lack the part of the 4f electrons that are held in the core.", "An instability between the calculated wavevectors could be missed, as could a weak one to a uniform strain.", "The Debye temperature is that of a Debye spectrum with the same mean frequency, and can lie far from the usual one, which rests on the sound waves.", "The dispersion's lines are in the reciprocal axes of the conventional cell, and run from Γ up to the wave that doubles the primitive cell. A point with * is interpolated, which is least sure for the lowest branches, and can make a real mode imaginary. At ζ = 0 the longitudinal modes have their shift for that direction.", "Wavevectors q are in the reciprocal axes of the conventional cell.", "Our tests of these vibrations against measurement had no crystal with a partly filled 4f shell in the core.", "The remaining notes are on the crystal's structure and ground state.", "Pr is calculated as trivalent, with its 4f electrons held in the core, so their moment and levels are left out. Its PAW file is pslibrary's, regenerated with an added f projector that was set by agreement with VASP.", "Pr's filled 4f level can really lie above the anions' bands, and narrow the gap greatly.", "The gap in r²SCAN is usually too narrow, unless a real 4f level lies inside it."], "values": {"has_imaginary_modes": false, "highest_frequency_cm-1": 955, "optical_frequencies_at_gamma_cm-1": [58, 70, 78, 79, 83, 88, 93, 95, 101, 104, 106, 116, 118, 122, 139, 140, 146, 149, 149, 154, 161, 167, 168, 175, 179, 187, 192, 197, 213, 217, 217, 231, 235, 287, 290, 316, 343, 355, 363, 372, 373, 388, 396, 398, 415, 416, 427, 438, 448, 450, 464, 468, 476, 821, 835, 847, 853, 855, 856, 860, 860, 867, 867, 879, 880, 905, 909, 909, 927], "highest_longitudinal_frequency_at_gamma_cm-1": 955, "frequencies_at_zone_boundary_cm-1": {"q = (0, 0, 1/2)": [28, 45, 46, 57, 72, 73, 81, 92, 97, 101, 103, 107, 107, 113, 120, 124, 134, 138, 144, 149, 149, 155, 161, 163, 166, 170, 171, 172, 182, 198, 204, 206, 223, 228, 235, 236, 287, 290, 328, 329, 358, 358, 367, 375, 397, 401, 417, 418, 424, 425, 439, 448, 456, 461, 470, 474, 827, 835, 848, 850, 857, 858, 859, 860, 870, 880, 888, 895, 907, 908, 923, 935], "q = (0, 1/2, 0)": [37, 44, 59, 64, 68, 78, 80, 88, 91, 96, 105, 109, 113, 114, 117, 128, 129, 137, 138, 144, 148, 150, 161, 164, 165, 174, 176, 180, 188, 188, 198, 202, 202, 225, 232, 237, 286, 293, 319, 338, 365, 366, 383, 387, 394, 394, 405, 410, 417, 421, 437, 452, 460, 464, 465, 477, 821, 836, 851, 853, 859, 859, 861, 862, 869, 878, 881, 899, 908, 909, 934, 940], "q = (1/2, 0, 0)": [37, 46, 61, 68, 77, 84, 86, 87, 92, 95, 97, 105, 112, 114, 126, 127, 130, 137, 143, 143, 152, 156, 166, 168, 170, 181, 184, 187, 188, 199, 206, 211, 218, 220, 232, 234, 286, 290, 317, 343, 353, 364, 374, 375, 389, 393, 404, 404, 408, 419, 427, 433, 464, 478, 495, 507, 824, 838, 852, 853, 856, 859, 861, 862, 867, 869, 876, 881, 902, 904, 937, 952], "q = (1/2, 0, 1/2)": [44, 60, 63, 68, 83, 85, 92, 96, 100, 101, 108, 110, 115, 117, 123, 125, 128, 141, 145, 150, 153, 158, 160, 161, 169, 173, 176, 186, 189, 193, 211, 212, 224, 226, 236, 248, 287, 290, 328, 329, 355, 361, 370, 379, 393, 394, 402, 403, 415, 416, 431, 432, 466, 466, 495, 498, 821, 833, 849, 851, 856, 856, 861, 862, 865, 872, 883, 890, 902, 902, 937, 951], "q = (1/2, 1/2, 0)": [51, 59, 72, 74, 80, 81, 90, 93, 100, 102, 107, 112, 119, 121, 122, 124, 135, 135, 138, 149, 154, 157, 159, 163, 172, 178, 184, 187, 188, 188, 204, 205, 208, 216, 239, 241, 287, 290, 318, 337, 357, 364, 379, 388, 393, 394, 395, 400, 411, 411, 429, 431, 468, 471, 496, 498, 822, 837, 850, 850, 856, 860, 861, 861, 870, 872, 876, 892, 898, 915, 942, 944], "q = (0, 1/2, 1/2)": [54, 63, 71, 74, 78, 78, 82, 91, 98, 103, 106, 116, 119, 122, 123, 125, 127, 136, 140, 148, 149, 154, 154, 158, 163, 164, 170, 175, 186, 190, 202, 202, 217, 218, 234, 246, 289, 290, 324, 337, 361, 363, 382, 384, 394, 402, 410, 414, 418, 421, 438, 447, 459, 466, 468, 470, 822, 836, 850, 854, 855, 858, 860, 862, 865, 884, 893, 896, 906, 912, 933, 936], "q = (1/2, 1/2, 1/2)": [55, 67, 77, 81, 86, 90, 95, 100, 107, 110, 114, 117, 121, 121, 125, 128, 133, 136, 145, 148, 150, 150, 158, 164, 164, 166, 181, 184, 188, 193, 204, 211, 212, 218, 238, 260, 285, 294, 322, 338, 361, 361, 380, 381, 394, 394, 397, 400, 403, 414, 430, 433, 467, 471, 487, 495, 820, 835, 850, 850, 855, 855, 858, 861, 865, 878, 889, 894, 898, 909, 943, 946]}, "dispersion_cm-1": {"(ζ, 0, 0)": {"ζ = 0": [0, 0, 0, 58, 70, 79, 80, 83, 88, 93, 95, 101, 104, 106, 116, 118, 122, 139, 142, 148, 149, 154, 156, 162, 168, 169, 179, 180, 187, 196, 213, 217, 217, 223, 235, 251, 287, 290, 316, 343, 355, 363, 372, 373, 388, 396, 398, 415, 416, 427, 438, 449, 464, 468, 475, 503, 830, 835, 851, 853, 856, 859, 860, 861, 867, 867, 879, 881, 909, 909, 922, 953], "ζ = 1/4*": [23, 30, 62, 64, 74, 77, 80, 86, 93, 94, 98, 101, 106, 112, 116, 122, 131, 134, 143, 146, 149, 153, 161, 164, 167, 172, 181, 183, 188, 199, 212, 216, 218, 224, 234, 239, 287, 290, 316, 343, 354, 364, 373, 374, 389, 395, 400, 411, 412, 423, 432, 439, 463, 475, 487, 505, 827, 837, 852, 853, 856, 858, 861, 862, 866, 869, 878, 881, 904, 907, 930, 953], "ζ = 1/2": [37, 46, 61, 68, 77, 84, 86, 87, 92, 95, 97, 105, 112, 114, 126, 127, 130, 137, 143, 143, 152, 156, 166, 168, 170, 181, 184, 187, 188, 199, 206, 211, 218, 220, 232, 234, 286, 290, 317, 343, 353, 364, 374, 375, 389, 393, 404, 404, 408, 419, 427, 433, 464, 478, 495, 507, 824, 838, 852, 853, 856, 859, 861, 862, 867, 869, 876, 881, 902, 904, 937, 952]}, "(0, ζ, 0)": {"ζ = 0": [0, 0, 0, 58, 70, 79, 79, 83, 88, 94, 95, 101, 104, 106, 116, 118, 123, 139, 140, 147, 149, 154, 154, 166, 168, 168, 179, 184, 187, 192, 206, 213, 217, 229, 235, 239, 288, 290, 317, 343, 361, 363, 373, 385, 395, 398, 398, 416, 417, 427, 438, 450, 456, 464, 468, 476, 822, 835, 851, 853, 856, 858, 860, 866, 867, 873, 879, 903, 909, 909, 926, 945], "ζ = 1/4*": [22, 28, 55, 65, 72, 76, 78, 82, 85, 93, 101, 105, 108, 112, 117, 121, 124, 137, 142, 146, 149, 152, 158, 164, 166, 169, 178, 183, 186, 191, 200, 208, 220, 225, 231, 237, 287, 292, 317, 342, 363, 365, 376, 386, 396, 398, 400, 414, 416, 425, 438, 452, 457, 464, 467, 477, 821, 835, 851, 853, 857, 858, 861, 864, 869, 875, 880, 900, 908, 910, 929, 943], "ζ = 1/2": [37, 44, 59, 64, 68, 78, 80, 88, 91, 96, 105, 109, 113, 114, 117, 128, 129, 137, 138, 144, 148, 150, 161, 164, 165, 174, 176, 180, 188, 188, 198, 202, 202, 225, 232, 237, 286, 293, 319, 338, 365, 366, 383, 387, 394, 394, 405, 410, 417, 421, 437, 452, 460, 464, 465, 477, 821, 836, 851, 853, 859, 859, 861, 862, 869, 878, 881, 899, 908, 909, 934, 940]}, "(0, 0, ζ)": {"ζ = 0": [0, 0, 0, 58, 70, 79, 80, 83, 88, 93, 95, 101, 104, 110, 116, 118, 128, 139, 140, 149, 149, 154, 156, 164, 168, 175, 179, 180, 187, 196, 206, 213, 217, 218, 235, 239, 287, 290, 316, 343, 355, 363, 372, 373, 394, 398, 414, 416, 427, 428, 438, 450, 451, 464, 468, 476, 829, 835, 847, 853, 856, 857, 860, 867, 867, 879, 880, 895, 909, 909, 922, 934], "ζ = 1/4*": [17, 25, 49, 56, 70, 73, 84, 85, 93, 94, 97, 104, 109, 113, 118, 120, 130, 139, 141, 148, 150, 153, 156, 166, 167, 172, 174, 176, 190, 199, 201, 210, 221, 224, 234, 237, 287, 290, 319, 339, 356, 361, 369, 375, 396, 399, 415, 417, 425, 427, 438, 449, 453, 463, 468, 475, 828, 835, 848, 852, 856, 858, 860, 862, 870, 880, 884, 896, 908, 909, 922, 934], "ζ = 1/2": [28, 45, 46, 57, 72, 73, 81, 92, 97, 101, 103, 107, 107, 113, 120, 124, 134, 138, 144, 149, 149, 155, 161, 163, 166, 170, 171, 172, 182, 198, 204, 206, 223, 228, 235, 236, 287, 290, 328, 329, 358, 358, 367, 375, 397, 401, 417, 418, 424, 425, 439, 448, 456, 461, 470, 474, 827, 835, 848, 850, 857, 858, 859, 860, 870, 880, 888, 895, 907, 908, 923, 935]}}, "density_of_states": {"bin_width_cm-1": 50, "percent_of_modes": [1, 12, 15, 13, 8, 3, 3, 8, 8, 5, 0, 0, 0, 0, 0, 0, 4, 13, 5, 0]}, "mean_frequency_cm-1": 375, "mean_frequency_by_element_cm-1": {"Na": 136, "Pr": 137, "Se": 340, "O": 443}, "debye_temperature_of_the_mean_frequency_K": 718, "widest_gap_cm-1": 313, "branch_groups": [{"branches": 36, "range_cm-1": [0, 260], "kinetic_energy_percent": {"O": 48, "Se": 19, "Na": 17, "Pr": 16}}, {"branches": 2, "range_cm-1": [285, 295], "kinetic_energy_percent": {"O": 98}}, {"branches": 2, "range_cm-1": [316, 346], "kinetic_energy_percent": {"O": 94}}, {"branches": 16, "range_cm-1": [353, 507], "kinetic_energy_percent": {"O": 84, "Se": 15}}, {"branches": 2, "range_cm-1": [820, 838], "kinetic_energy_percent": {"O": 89, "Se": 11}}, {"branches": 14, "range_cm-1": [847, 955], "kinetic_energy_percent": {"O": 84, "Se": 16}}], "zero_point_energy_meV_per_atom": 69.7, "vibrational_free_energy_meV_per_atom": {"50 K": 69, "100 K": 67, "200 K": 55, "298 K": 35, "600 K": -60, "1000 K": -241}, "vibrational_entropy_J_per_K_mol_atoms": {"50 K": 2.2, "100 K": 7.1, "200 K": 15.8, "298 K": 22.6, "600 K": 37.2, "1000 K": 49.2}, "isochoric_heat_capacity_J_per_K_mol_atoms": {"50 K": 4.5, "100 K": 9.8, "200 K": 15.5, "298 K": 18.6, "600 K": 22.6, "1000 K": 24.0}, "isochoric_specific_heat_at_298_K_J_per_g_K": 0.496, "mean_on_site_force_constant_N_per_m": {"Na": 29, "Pr": 198, "Se": 963, "O": 266}, "rms_displacement_along_one_axis_at_298_K_Å": {"Na": 0.164, "Pr": 0.083, "Se": 0.088, "O": 0.122}, "rms_displacement_along_one_axis_at_0_K_Å": {"Na": 0.079, "Pr": 0.034, "Se": 0.038, "O": 0.065}, "rms_displacement_by_axis_at_298_K_Å": {"Na": {"a": 0.147, "b": 0.135, "c": 0.204}, "Pr": {"a": 0.076, "b": 0.082, "c": 0.089}, "Se": {"a": 0.083, "b": 0.088, "c": 0.093}, "O": {"a": 0.114, "b": 0.123, "c": 0.128}}}, "structure": {"cell": {"a": 6.611, "b": 7.158, "c": 7.382, "alpha": 80.85, "beta": 82.91, "gamma": 89.58}, "sites": [["Na", "2i", 0.0723, 0.1915, 0.2171], ["Pr", "2i", 0.3566, 0.694, 0.3009], ["Se", "2i", 0.1339, 0.3146, 0.7162], ["Se", "2i", 0.4274, 0.7856, 0.7883], ["O", "2i", 0.0058, 0.8534, 0.3381], ["O", "2i", 0.0327, 0.5161, 0.2613], ["O", "2i", 0.2575, 0.2443, 0.8932], ["O", "2i", 0.2725, 0.7972, 0.9784], ["O", "2i", 0.2859, 0.7865, 0.6201], ["O", "2i", 0.3213, 0.3871, 0.5481], ["O", "2i", 0.4096, 0.0356, 0.2593], ["O", "2i", 0.4358, 0.4052, 0.1812]], "relaxed_in": "r²SCAN", "starting_structure": "a calculated one from the Materials Project"}, "ground_state": {"method": "r²SCAN", "program": "our DFT code", "energy_above_hull_meV_per_atom": 0, "magnetic_order_without_4f_moments": "none"}, "notes_on_the_results": {"notes": ["The zone's boundary is listed only where a wave doubles the cell. The softest mode there has 35% of its kinetic energy on Se, 30% on Pr and 29% on O. O moves furthest."]}, "run_times": {"this_property": ["Our DFT code, r²SCAN single point, 75 runs (24 atoms, 32 k-points): 19 to 27 s each on 4 vCPUs (AMD EPYC), summing to 28 min.", "Our DFT code, r²SCAN single point, 259 runs (48 atoms, 16 k-points): 10 to 34 s each on 16 vCPUs, summing to 76 min.", "Our DFT code, r²SCAN DFPT permittivity and Born charges with their ground state (24 atoms, 36 k-points, 4×4×4 k-mesh for the field's response in a reduced basis): 3.3 min on 16 vCPUs (AMD EPYC).", "phonopy, phonon spectrum and thermal properties from given force constants (24 atoms): 10 s on 4 vCPUs (AMD EPYC).", "phonopy, phonon density of states from given force constants (24 atoms): 6 s on 4 vCPUs (AMD EPYC).", "phonopy, phonon dispersion from given force constants (24 atoms): 3 s on 4 vCPUs (AMD EPYC).", "Together these used 23 vCPU-hours."]}}